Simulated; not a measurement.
{"formula": "Ti3SiN4", "space_group": "Pm-3m", "property": "optical response and colour of a metal", "method": {"name": "r²SCAN", "program": "dft", "known_error": "In our tests on 21 metals, its reflectance near 633 nm missed the measured one by 4 percentage points in the median, but by 19 to 28 in copper, TiN and AuAl₂, and in an earlier test by 38 in VN."}, "notes": ["The spectrum is that of independent particles, without local fields or spin–orbit coupling. The free electrons' damping isn't calculated, but taken as 0.1 eV. The transitions between bands are smeared by 0.1 eV, and their lifetimes, which would smooth peaks and dips, are left out.", "A reflectance is a flat surface's at normal incidence, and the colour is that of its mirror reflection in daylight. They and ε are means over polarisations. The film is free-standing and has that mean ε, and the sunlight is AM1.5G. The sphere is far smaller than the wavelength, and a value for a range is a mean over photon energy.", "These are the figures of the magnetic order that is given, and can change much with that order. The plasma energy and colour can be far off if the moments are false. Its magnetic order, with its orbitals, has less symmetry than the structure, and so adds to any difference between polarisations. Domains, or warmth, would average that part out.", "The lowest plasmon is taken as the first energy at which ε₁ rises through zero with an ε₂ under 2, or under 5 if that zero is sharp. The strongest peak of energy loss can lie far higher. Over 8 eV ε₁ often grazes zero, so the plasmon can be many eV wide, and another zero could have counted. Its energy hasn't been tested against measurement."], "caution": "The crystal's structure or ground state is in some doubt; see the notes after the results.", "structure": {"cell": {"a": 4.228}, "sites": [["Ti", "3c", 0, 0.5, 0.5], ["Si", "1a", 0, 0, 0], ["N", "1b", 0.5, 0.5, 0.5], ["N", "3d", 0.5, 0, 0]], "relaxed_in": "r²SCAN", "starting_structure": "an ordered model of a disordered alloy, made by putting other elements into a structure from the Materials Project or the Crystallography Open Database and relaxing it with the learned potential PET-OMat"}, "values": {"unscreened_plasma_energy_of_free_electrons_eV": 5.97, "least_unscreened_plasma_energy_over_polarisations_eV": 5.53, "polarisation_of_plasmon_and_onset": "in the direction in which the crystal conducts best", "lowest_plasmon_eV": 13.52, "interband_onset_eV": null, "reflectance_percent": {"450 nm": 45, "550 nm": 66, "633 nm": 76, "650 nm": 76}, "permittivity_at_633_nm": {"ε1": -12, "ε2": 7.3}, "interband_ε2": {"0.5 eV": 85, "0.75 eV": 23, "1 eV": 14, "1.25 eV": 10, "1.5 eV": 8.5, "2 eV": 6.4, "3 eV": 5.3, "5 eV": 9.0}, "plasmonic_quality_−ε1/ε2_at_633_nm": 1.6, "colour_CIELAB": {"L*": 85, "a*": 3, "b*": 21, "C*": 21}, "sunlight_absorbed_by_an_opaque_piece_percent": 26, "daylight_through_a_10_nm_film_percent": 51, "absorption_of_a_small_sphere_in_water_um2_per_um3": {"400 to 700 nm": 37, "700 to 1350 nm": 3.2}, "mean_interband_ε2_from_800_to_2500_nm": 20}, "ground_state": {"method": "r²SCAN", "program": "dft", "energy_above_hull_meV_per_atom": 467, "magnetic_order": "antiferromagnetic", "kind_of_order_is_decided_in_this_method": false}, "notes_on_the_results": {"notes": ["The free electrons' plasma energy is 5.97 eV (6.2 at 45° from c, 6.2 at 35° from a and 5.5 at 55° from c). The plasmon is given for light polarised in the direction in which the crystal conducts best. That polarisation's ε₁ first rises through zero at 3.34 eV, but with an ε₂ of 4.1 that is too damped to count as a plasmon. With such a loss a zero counts only if its width is under a fifth of its energy, and this one's width is 1.30 eV. The lowest zero that is sharp, or has little loss, is the plasmon at 13.52 eV.", "Up to 8 eV, the mean ε₂ of the transitions between bands has a local peak of 9.5 at 4.9 eV. For light polarised in the direction in which the crystal conducts best, the ε₂ of the transitions between bands is already over 1 at 0.3 eV, the lowest energy that is looked at, so no onset is given. A clear window, in which it stays under 1 just above the plasmon, is looked for only where the plasmon lies under 5 eV.", "Between 0.5 and 5 eV, a small sphere of it in water absorbs with its most prominent peak at 3.20 eV, where its cross-section for each volume is 58 μm² per μm³ and ε is −1.1 + 4.6i. The sphere's plasmon needs ε₁ near −3.5 and a small ε₂.", "The remaining notes are on the crystal's structure and ground state.", "The magnetic order is undecided, since the lowest states are too close to rank with confidence. Only some starts reach its moments, and DFT often gives such a metal moments that the real one lacks, so this one's may not be real."]}, "run_times": {"this_property": ["r²SCAN single point with independent-particle optics (16 atoms, 9×9×9 k-mesh, 83 empty bands, spin-polarised): 19 min on 16 vCPUs (AMD EPYC)."]}}